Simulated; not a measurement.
{"formula": "CuZnCoF6", "space_group": "C2/c", "property": "electric field gradients and quadrupole couplings", "method": {"name": "r²SCAN+U (U = 2.3 eV on Co)", "program": "dft", "known_error": "In our tests on 74 crystals, none a known magnet or with a U, 83 quadrupole couplings lay typically 10% from the measured ones, but small ones can be far off, and in four salts with nearly degenerate d orbitals Fe's Mössbauer splittings were mostly 1.6 to 3 times too large."}, "notes": ["The gradients are for atoms at rest. Vzz is the tensor's principal value of largest size. A coupling is the size of eQVzz/h, for the isotope's tabulated quadrupole moment Q (Stone, IAEA, INDC(NDS)-0833, 2021). A site's number counts its element's sites in the structure's order.", "The gradients are those of the magnetic state, whose order, uneven filling of the orbitals or slight distortion can give a site a gradient or an asymmetry that the structure's symmetry forbids. Where it makes a site's atoms differ, the largest is given. An NQR line leaves out the hyperfine field of that order, which would split it.", "The remaining notes are on the crystal's structure and ground state.", "r²SCAN+U can choose the wrong magnetic order, or give one to a crystal that really has none."], "caution": "Some of these results are doubtful; see the notes after them.", "structure": {"cell": {"a": 5.088, "b": 9.118, "c": 8.843, "beta": 91.4}, "sites": [["Cu", "4a", 0, 0, 0], ["Zn", "4e", 0, 0.3217, 0.25], ["Co", "4e", 0, 0.653, 0.25], ["F", "8f", 0.1622, 0.1492, 0.3767], ["F", "8f", 0.1791, 0.4908, 0.3724], ["F", "8f", 0.1809, 0.1849, 0.8648]], "relaxed_in": "r²SCAN+U (U = 2.3 eV on Co)", "starting_structure": "a calculated one from the Alexandria database"}, "values": {"sites": {"Cu": {"Vzz_1e21_V_per_m2": -24.4, "asymmetry": 0.23, "Vzz_axis": "at 90° to its shortest bond (to F)", "isotope": "63Cu", "quadrupole_coupling_size_MHz": 130, "highest_NQR_line_MHz": 65.4}, "Zn": {"Vzz_1e21_V_per_m2": -5.98, "asymmetry": 0.33, "isotope": "67Zn", "quadrupole_coupling_size_MHz": 17.6, "highest_NQR_line_MHz": 5.18}, "Co": {"Vzz_1e21_V_per_m2": 9.66, "asymmetry": 0.23, "isotope": "59Co", "quadrupole_coupling_size_MHz": 98.1, "highest_NQR_line_MHz": 20.9}, "F1": {"Vzz_1e21_V_per_m2": 10.4, "asymmetry": 0.8}, "F2": {"Vzz_1e21_V_per_m2": 9.56, "asymmetry": 0.97}, "F3": {"Vzz_1e21_V_per_m2": -8.44, "asymmetry": 0.17}}}, "ground_state": {"method": "r²SCAN+U", "program": "dft", "energy_above_hull_meV_per_atom": 49, "magnetic_order": "antiferromagnetic", "kind_of_order_is_decided_in_this_method": false}, "notes_on_the_results": {"notes": ["By Löwdin's projections, Cu's d orbitals hold 9.18 electrons, and dxy + dx²−y² − (dxz + dyz)/2 − dz² is −0.75, with z along the axis of Vzz. These counts move charge from anions to cations, so they compare only between sites with like neighbours, and to about 0.03 electron. A positive imbalance makes Vzz more positive, but uneven p orbitals, which aren't counted, often outweigh it.", "Where the asymmetry is near 1, Vzz's sign and axis say little.", "The remaining notes are on the crystal's structure and ground state.", "The crystal's relaxation began in space group P-31c with 18 atoms in the primitive cell, and didn't keep that symmetry.", "The magnetic order is undecided, since the lowest states are too close to rank with confidence.", "The electrons with a U may settle in several states, and this is the lowest that a search found in this cell.", "The crystal has moments on Cu, which has no U, and in our tests on such compounds the gap in r²SCAN+U was typically a third of HSE06's."]}, "run_times": {"this_property": ["r²SCAN+U single point with electric field gradients (36 atoms, 160 k-points, spin-polarised): 70 s on 16 vCPUs (AMD EPYC).", "r²SCAN+U single point (36 atoms, 160 k-points, spin-polarised): 1.8 min on 16 vCPUs (AMD EPYC).", "Together these used 47 vCPU-minutes."]}}